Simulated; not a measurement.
{"material": "amorphous SiO₂/largely crystalline HfO₂ with an oxide layer of 75% Pm and 25% Lu", "family": "dipole layers between amorphous silica and largely crystalline hafnia", "design": {"dopant": "Pm", "codopant": "Lu", "share": 25}, "added_cations_1e14_per_cm2": {"Lu": 1.81, "Pm": 5.44}, "method": "Learned potentials made this structure. NEP89 quenched the two films, and PET-MAD relaxed them, and then, with every mass set to 25 u, melted the middle of the stack at 5000 K, held it at 3200 K for 4.5 ps, cooled it to 1400 K in 9 ps and then to 100 K, and relaxed it. r²SCAN in our DFT code at 500 eV (PAW, Γ point, dipole correction) then relaxed it for up to 12 steps, towards 0.12 eV/Å. Atoms tagged 0 stayed where the potentials put them, and those tagged 2 moved as one body. The undoped stacks' and crystalline oxides' values were calculated beforehand in our DFT code, with the same PAW files. A threshold shift is the vacuum step of a blank, which is the same stack with a layer of HfO₂, less this stack's. The learned potential is poor for open 4f shells, so it melted La in place of Pm, and only the DFT relaxation tells the two apart. There Pm is trivalent, with its 4f electrons held in the core, so their levels are left out of the gap.", "check_against_measurements": "This method missed its check: for six elements, differences between mean shifts were 0.32 V off, where 0.25 was allowed and predicting no change gives 0.44. That supports a large change's direction, and not its size. The other quantities are unchecked. No measured shift was compared for Lu. No measured shift was compared for Pm.", "limits": "There is no silicon channel, gate metal or fixed charge, and the layer was put at the interface by hand. The potentials have no explicit long-range electrostatics. PET-MAD's energies favour large dipoles more than r²SCAN's do, so it probably exaggerates differences between layers. The slab's free faces can set its gap. The melt's height is fixed by an assumed volume for each oxide, which the added thickness mostly repeats.", "note": "This is one small glass. Its step scatters from glass to glass by 0.6 to 1.2 V, depending on the layer, so only the mean of many is a prediction. A state's shares are as our DFT code divides it among the atoms, and another division would give other shares.", "caution": "Some of these results are doubtful; see the notes after them.", "zero_of_the_shifts": "The blank only adds HfO₂ to HfO₂, which should shift nothing, yet its vacuum step lies 0.26 ± 0.05 V from that of the stack with no layer, for an unknown cause. So the zero of these shifts is unsure by about that much, and those from the blank were mostly more negative than the measured ones.", "threshold_shift_of_all_cells_V": {"mean": -0.465, "standard_error": 0.071, "cells": 128, "mean_from_the_stack_with_no_layer": -0.201}, "r2SCAN": {"vacuum_step_hafnia_less_silica_eV": -2.032, "slab_gap_eV": 3.642, "highest_filled_state_shares": {"O": 0.92, "Si": 0.02, "Hf": 0.0, "Pm": 0.02, "Lu": 0.03}, "lowest_empty_state_shares": {"O": 0.39, "Si": 0.0, "Hf": 0.6, "Pm": 0.0, "Lu": 0.0}, "threshold_shift_V": 0.414, "largest_force_left_eV_per_angstrom": 0.199, "dopants": {"Lu": {"effective_coordination_number": 4.65, "oxygen_bond_angstrom": 2.154, "share_of_its_oxygens_on_Si": 0.7, "share_of_its_oxygens_on_Hf": 0.4}, "Pm": {"effective_coordination_number": 5.34, "oxygen_bond_angstrom": 2.383, "share_of_its_oxygens_on_Si": 0.71, "share_of_its_oxygens_on_Hf": 0.38}}, "Si_O_Si_bridges": 37, "oxygens_on_one_Si": 22, "O_O_bonds": 0}, "structure_from_the_learned_potentials": {"cell_angstrom": [10.5, 10.5, 30.0], "elements": "O O O O O O Si Si O Si Si O Si Si O O O Si O O O O O Si O Si O O O O O O Si O O Si Si Si O Si O O O O Si O O O Si O O Si Si Si O Si O O O Si O Si O O O Si O O O Si O O O Hf O Hf O O Hf O O O O O Hf Hf O O O O O O Hf O Hf O O O O Hf O O O O O O Hf Hf Hf Hf O O Hf O O O Hf Hf O O O Hf O O O Hf Hf Hf O Hf O O O Hf Hf O O Hf O O O O O Hf Pm O O O Lu O Pm O Pm Lu Pm O O O Pm Pm O O O O", "tags": "01001011010111000000111110000110010111011001010100001110001000111111111121122112221212221211211211112221111212112222212221212222212112111211211111111111111111111111", "positions_angstrom": [[6.141, 8.973, 7.754], [9.069, 2.756, 13.414], [9.391, 1.949, 9.514], [10.166, 5.298, 6.708], [0.822, 7.866, 10.441], [6.963, 2.756, 8.866], [8.347, 3.203, 9.615], [9.741, 1.343, 12.859], [1.742, 6.793, 5.936], [4.449, 10.217, 10.888], [8.683, 5.002, 7.314], [8.906, 0.603, 11.644], [5.742, 8.495, 13.076], [1.241, 0.134, 16.965], [5.403, 3.307, 6.908], [3.148, 7.397, 8.112], [1.824, 9.548, 8.437], [3.17, 6.574, 6.708], [3.683, 3.306, 8.886], [4.172, 9.455, 9.503], [4.242, 6.314, 11.062], [6.786, 4.027, 16.943], [9.325, 6.677, 11.675], [4.167, 2.676, 10.308], [2.906, 2.181, 13.615], [0.199, 6.823, 6.458], [8.494, 9.266, 7.03], [4.538, 7.1, 5.979], [6.724, 8.22, 5.458], [2.759, 2.34, 10.978], [4.684, 2.455, 15.793], [7.877, 6.436, 7.092], [0.592, 8.653, 9.024], [5.08, 3.857, 10.966], [10.077, 9.801, 9.507], [9.04, 0.429, 10.003], [0.142, 7.625, 11.927], [3.878, 5.666, 15.946], [7.638, 0.006, 9.268], [7.804, 6.315, 12.083], [1.533, 1.555, 16.258], [3.407, 5.007, 6.959], [8.854, 4.558, 8.887], [8.088, 3.474, 11.158], [5.357, 8.448, 6.397], [1.86, 9.333, 16.293], [4.016, 9.436, 6.739], [3.315, 4.445, 16.971], [8.147, 7.855, 6.248], [7.968, 3.675, 6.628], [6.979, 1.038, 6.921], [7.304, 10.127, 7.741], [1.992, 2.71, 12.329], [5.358, 5.406, 10.421], [5.296, 6.371, 16.151], [4.506, 4.257, 7.875], [0.11, 7.644, 7.86], [5.345, 5.358, 8.788], [6.858, 5.912, 10.842], [3.329, 9.028, 8.187], [9.567, 7.525, 5.48], [6.842, 2.643, 7.256], [5.666, 9.517, 11.77], [7.11, 7.563, 12.874], [3.253, 10.264, 11.953], [6.006, 2.568, 16.73], [4.959, 1.245, 10.493], [9.792, 0.57, 14.278], [7.875, 5.108, 13.176], [7.79, 3.545, 12.739], [1.792, 4.271, 12.399], [0.719, 1.677, 12.334], [10.249, 3.578, 24.54], [3.174, 4.114, 19.037], [6.761, 5.215, 20.913], [10.247, 10.268, 23.014], [4.997, 9.15, 22.727], [6.461, 7.742, 20.303], [4.911, 6.51, 20.472], [4.996, 6.428, 22.528], [4.998, 3.899, 22.718], [6.745, 3.579, 24.537], [10.136, 5.528, 20.726], [8.497, 9.154, 22.722], [4.993, 1.088, 20.28], [6.747, 5.017, 23.008], [10.25, 6.384, 24.48], [10.245, 1.135, 24.491], [7.98, 5.643, 18.728], [1.496, 9.149, 22.723], [10.333, 2.5, 20.689], [6.618, 2.492, 20.598], [1.496, 7.676, 24.111], [5.125, 10.213, 18.761], [2.651, 3.071, 15.401], [8.498, 3.904, 22.726], [6.758, 8.339, 17.316], [10.101, 10.398, 17.011], [9.026, 6.998, 15.748], [6.9, 9.324, 19.059], [5.005, 1.178, 22.53], [8.497, 6.431, 22.525], [3.244, 8.824, 24.542], [8.547, 3.0, 19.017], [10.152, 8.877, 12.834], [4.998, 5.158, 18.975], [6.73, 3.947, 19.147], [1.497, 2.43, 24.116], [8.28, 6.609, 20.429], [4.996, 7.678, 24.114], [0.926, 3.987, 15.231], [5.476, 2.426, 18.32], [10.249, 5.015, 23.008], [3.248, 6.382, 24.483], [1.502, 6.426, 22.526], [10.245, 8.826, 24.538], [3.247, 10.263, 23.013], [10.156, 9.604, 19.008], [6.746, 6.385, 24.482], [6.747, 8.827, 24.54], [8.498, 1.183, 22.53], [1.658, 1.386, 20.363], [1.499, 3.896, 22.721], [6.756, 10.482, 20.902], [3.248, 3.576, 24.539], [3.248, 5.014, 23.009], [8.496, 7.681, 24.11], [4.999, 2.431, 24.112], [3.25, 1.134, 24.483], [8.441, 1.532, 20.474], [1.493, 1.176, 22.533], [3.412, 7.649, 19.978], [3.64, 4.86, 14.555], [6.747, 10.269, 23.015], [10.353, 4.012, 19.256], [8.728, 8.267, 19.458], [3.185, 5.199, 20.868], [8.498, 2.43, 24.117], [3.234, 0.119, 20.922], [10.343, 10.475, 20.802], [6.752, 1.136, 24.491], [0.75, 7.974, 19.152], [9.946, 4.306, 17.326], [1.675, 6.769, 20.345], [5.264, 1.111, 13.841], [6.371, 9.428, 14.284], [4.342, 7.808, 13.473], [3.885, 10.227, 14.998], [7.313, 6.27, 16.782], [1.492, 0.214, 18.621], [4.348, 8.794, 16.598], [8.364, 0.265, 18.908], [2.142, 9.478, 13.723], [3.081, 5.911, 12.715], [8.66, 9.019, 14.706], [1.39, 7.14, 12.877], [1.546, 5.409, 18.861], [3.491, 2.517, 20.244], [0.6, 5.999, 16.32], [9.443, 2.379, 16.061], [6.479, 2.856, 13.243], [7.128, 1.567, 16.113], [2.817, 6.884, 16.093], [1.498, 2.888, 18.856]]}, "structure_after_r2SCAN": {"cell_angstrom": [10.5, 10.5, 30.0], "elements": "O O O O O O Si Si O Si Si O Si Si O O O Si O O O O O Si O Si O O O O O O Si O O Si Si Si O Si O O O O Si O O O Si O O Si Si Si O Si O O O Si O Si O O O Si O O O Si O O O Hf O Hf O O Hf O O O O O Hf Hf O O O O O O Hf O Hf O O O O Hf O O O O O O Hf Hf Hf Hf O O Hf O O O Hf Hf O O O Hf O O O Hf Hf Hf O Hf O O O Hf Hf O O Hf O O O O O Hf Pm O O O Lu O Pm O Pm Lu Pm O O O Pm Pm O O O O", "tags": "01001011010111000000111110000110010111011001010100001110001000111111111121122112221212221211211211112221111212112222212221212222212112111211211111111111111111111111", "positions_angstrom": [[6.141, 8.973, 7.754], [8.901, 2.74, 13.385], [9.391, 1.949, 9.514], [10.166, 5.298, 6.708], [0.779, 7.824, 10.42], [6.963, 2.756, 8.866], [8.345, 3.199, 9.605], [9.675, 1.383, 12.793], [1.742, 6.793, 5.936], [4.608, 10.214, 10.866], [8.683, 5.002, 7.314], [8.868, 0.559, 11.628], [5.819, 8.564, 12.91], [0.861, 0.406, 16.883], [5.403, 3.307, 6.908], [3.148, 7.397, 8.112], [1.824, 9.548, 8.437], [3.17, 6.574, 6.708], [3.683, 3.306, 8.886], [4.172, 9.455, 9.503], [4.27, 6.4, 10.952], [6.2, 4.374, 16.901], [9.368, 6.584, 11.82], [4.212, 2.657, 10.292], [2.713, 2.132, 13.64], [0.199, 6.823, 6.458], [8.494, 9.266, 7.03], [4.538, 7.1, 5.979], [6.724, 8.22, 5.458], [2.833, 2.222, 10.99], [4.302, 2.593, 15.79], [7.877, 6.436, 7.092], [0.592, 8.653, 9.024], [5.046, 3.907, 10.968], [10.077, 9.801, 9.507], [9.035, 0.424, 9.99], [0.186, 7.576, 11.932], [3.417, 5.925, 15.888], [7.638, 0.006, 9.268], [7.802, 6.276, 12.127], [1.174, 1.854, 16.238], [3.407, 5.007, 6.959], [8.854, 4.558, 8.887], [8.028, 3.471, 11.134], [5.357, 8.448, 6.397], [1.582, 9.647, 16.253], [4.016, 9.436, 6.739], [2.749, 4.731, 16.887], [8.147, 7.855, 6.248], [7.968, 3.675, 6.628], [6.979, 1.038, 6.921], [7.304, 10.127, 7.741], [1.966, 2.667, 12.252], [5.384, 5.443, 10.399], [4.712, 6.706, 16.397], [4.506, 4.257, 7.875], [0.11, 7.644, 7.86], [5.345, 5.358, 8.788], [6.882, 5.951, 10.842], [3.329, 9.028, 8.187], [9.567, 7.525, 5.48], [6.842, 2.643, 7.256], [5.833, 9.304, 11.454], [7.183, 7.572, 12.927], [3.644, 10.315, 12.185], [5.65, 2.832, 16.673], [5.04, 1.244, 10.39], [9.728, 0.628, 14.215], [7.66, 5.028, 13.174], [7.588, 3.467, 12.678], [1.885, 4.243, 12.308], [0.58, 1.819, 12.177], [9.689, 3.91, 24.44], [2.569, 4.429, 18.936], [6.213, 5.536, 20.818], [9.688, 10.6, 22.914], [4.438, 9.482, 22.627], [5.897, 8.015, 20.176], [4.369, 6.769, 20.361], [4.437, 6.76, 22.428], [4.438, 4.23, 22.618], [6.186, 3.91, 24.437], [9.612, 5.853, 20.629], [7.938, 9.485, 22.622], [4.474, 1.393, 20.171], [6.188, 5.348, 22.908], [9.69, 6.716, 24.38], [9.686, 1.466, 24.391], [7.545, 5.924, 18.637], [0.937, 9.48, 22.623], [9.767, 2.832, 20.605], [6.071, 2.815, 20.569], [0.937, 8.008, 24.012], [4.579, 10.428, 18.729], [2.326, 3.264, 15.258], [7.939, 4.235, 22.626], [6.266, 8.568, 17.336], [9.714, 10.687, 16.882], [8.722, 7.227, 15.741], [6.411, 9.623, 18.989], [4.446, 1.509, 22.43], [7.938, 6.762, 22.425], [2.685, 9.156, 24.442], [7.98, 3.31, 18.968], [10.262, 8.836, 12.858], [4.429, 5.364, 18.938], [6.19, 4.236, 19.076], [0.938, 2.761, 24.016], [7.749, 6.918, 20.334], [4.437, 8.009, 24.014], [0.593, 4.164, 15.019], [5.158, 2.58, 18.254], [9.69, 5.346, 22.908], [2.688, 6.713, 24.384], [0.942, 6.757, 22.426], [9.686, 9.157, 24.439], [2.688, 10.594, 22.914], [9.637, 9.944, 18.897], [6.187, 6.716, 24.383], [6.188, 9.158, 24.44], [7.939, 1.515, 22.431], [1.11, 1.698, 20.272], [0.94, 4.228, 22.622], [6.232, 10.797, 20.809], [2.689, 3.907, 24.439], [2.689, 5.346, 22.909], [7.937, 8.012, 24.01], [4.439, 2.762, 24.013], [2.69, 1.465, 24.383], [7.895, 1.843, 20.375], [0.934, 1.508, 22.433], [2.888, 7.832, 19.612], [3.522, 4.998, 14.56], [6.188, 10.6, 22.915], [9.751, 4.306, 19.12], [8.228, 8.639, 19.536], [2.587, 5.518, 20.769], [7.938, 2.762, 24.017], [2.693, 0.441, 20.839], [9.827, 10.807, 20.698], [6.192, 1.468, 24.391], [0.2, 8.298, 19.052], [9.47, 4.386, 17.142], [1.1, 7.056, 20.188], [5.04, 1.124, 14.068], [6.432, 9.682, 13.951], [4.444, 7.817, 13.341], [3.941, 9.978, 15.2], [6.868, 6.583, 16.689], [1.013, 0.502, 18.557], [3.758, 8.873, 17.028], [7.864, 0.579, 18.788], [2.443, 9.152, 13.793], [3.165, 5.874, 12.593], [8.61, 9.112, 14.413], [1.494, 7.095, 12.784], [0.936, 5.733, 18.681], [2.984, 2.811, 20.064], [0.157, 6.045, 16.172], [9.207, 2.494, 15.803], [6.302, 2.684, 13.099], [6.836, 1.951, 16.007], [2.29, 7.1, 15.761], [0.924, 3.198, 18.813]]}, "notes_on_the_results": {"known_limit": "Where our DFT code holds a lanthanide's 4f shell in the core, it uses pslibrary's PAW files with an added f projector. That projector was set by agreement with VASP, so a repeat in VASP isn't wholly independent. "}, "run_times": ["melt and quench of 2 cells with the learned potential PET-MAD, 64 runs (164 atoms): 3,929 to 6,379 s each on 4 vCPUs (AMD EPYC).", "r²SCAN relaxation in our DFT code, 128 runs (164 atoms): 197 to 1,053 s each on 16 vCPUs (AMD EPYC, Intel Xeon).", "HSE06 single point in our DFT code, 4 runs (164 atoms): 778 to 956 s each on 16 vCPUs (AMD EPYC, Intel Xeon)."]}